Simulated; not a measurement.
{"formula": "Sc3Pt2Au", "space_group": "P4/mmm", "property": "surface energy and work function", "of": {"face": "(0 0 1)", "terminations": ["Au, with Sc at 1.78 Å beneath it as cut", "Sc, with Pt at 1.63 Å, Sc at 3.26 Å and Pt at 4.90 Å beneath it as cut"]}, "method": {"name": "r²SCAN on a slab", "program": "dft", "known_error": "In our r²SCAN tests, work functions were 0.2 eV too low on average and up to 0.7 (37 faces of 16 crystals), and five elements' mean surface energies within 21% of measurement; compounds' are untested."}, "notes": ["The surface stress is rough: in our test on one face of a metal, it went from 0.8 to 1.9 N/m with the mesh and the thickness.", "The cut breaks 36.8 Sc–Au (2.93 Å), 9.2 Pt–Au (3.41 Å) and 9.2 Sc–Sc (3.56 Å) bonds per nm², for the two new faces together.", "The slab's two sides differ, so its energy and stress are their means, and any pair of numbers is in the order of the terminations.", "The slab is bare and stoichiometric. A learned potential (PET-OMat) chose its cut and starting positions, from which r²SCAN relaxed it, with its middle held. A reconstruction may have been missed, and no other thickness was tried.", "The values leave out spin–orbit coupling."], "caution": "Some of these results are doubtful; see the notes after them.", "values": {"mean_surface_energy_J_per_m2": 1.5, "work_function_eV": [4.52, 3.77], "mean_tensile_surface_stress_averaged_over_directions_N_per_m": 1.1, "outer_atoms_move_out_from_slab_middle_A": [{"Au": -0.11}, {"Sc": -0.12}]}, "structure": {"cell": {"a": 3.296, "c": 10.082}, "sites": [["Sc", "1a", 0, 0, 0], ["Sc", "2g", 0, 0, 0.3236], ["Pt", "2h", 0.5, 0.5, 0.1621], ["Au", "1d", 0.5, 0.5, 0.5]], "relaxed_in": "r²SCAN", "starting_structure": "a calculated one from the Alexandria database", "slab": {"atoms": 12, "thickness_A": 20.2, "surface_cell": {"a": 3.3, "b": 3.3, "gamma": 90.0}}}, "ground_state": {"method": "r²SCAN", "program": "dft", "energy_above_hull_meV_per_atom": 7, "magnetic_order": "none"}, "notes_on_the_results": {"notes": ["The crystal itself has a stress across the face that comes to 0.5 N/m, so the surface stress may be off by about as much.", "Another cut of this face gives 1.41 J/m²."]}, "run_times": {"this_property": ["The learned potential PET-OMat, first guess at the structure, which DFT may not use (6 atoms): 8 s on 4 vCPUs (AMD EPYC).", "The learned potential PET-OMat, screening and relaxations of candidate slabs, 3 runs (at most 112 atoms): from 17 s (1 face) to 2.2 min (14 faces) on 16 vCPUs (Intel Xeon), summing to 3.3 min.", "r²SCAN relaxation in a fixed cell, 5 runs (cell with vacuum): from 9 s (12 atoms, 121 k-points, 4 steps) to 2.5 min (60 atoms, 36 k-points, 7 steps) on 16 vCPUs, summing to 7.2 min.", "r²SCAN single point, 6 runs: from 13 s (12 atoms, 1,620 k-points) to 2.8 min (30 atoms, 102 k-points, cell with vacuum) on 16 vCPUs, summing to 8.8 min.", "r²SCAN single point, 4 runs: from 22 s (6 atoms, 2,023 k-points) to 80 s (12 atoms, 289 k-points, cell with vacuum) on 4 vCPUs (Intel Xeon), summing to 3.4 min.", "Together these used 5.4 vCPU-hours.", "These runs were for 5 cuts of its faces together."]}}